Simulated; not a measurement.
{"step": "AlH3* → AlH2* + H*", "face": "θ-CuAl₂(001)", "about": "Part of a network of reactions for the thermal atomic layer deposition of CuAl2 on itself. The slab was cut from the crystal at rev-vdW-DF2's lattice (a = 6.044, c = 4.870 Å), and is 7.1 Å thick, with its lowest 55% of atoms held and Al outermost. In rev-vdW-DF2 it had the lowest surface energy of 29 endings of 9 low-index faces that aren't polar, each in its smallest cell, at chemical potentials midway between those of the film's equilibria with its two neighbouring solids. In rev-vdW-DF2's tests of this slab with Cl, CO and an adatom, a finer k-mesh than the energies' moved an energy of adsorption by up to 0.07 eV (5.8%), a wider cell (where the site was the same) by 0.02 eV (1.8%), and more held layers by 0.10 eV (8.0%), where the percentages are of those energies' mean size. The film is taken to be this form of the crystal, though it may grow in another, or be amorphous.", "method": "Plane-wave PAW DFT in our DFT code. rev-vdW-DF2 made the structures and vibrations, from starts that learned potentials proposed, and r²SCAN+rVV10, optB88-vdW and RPBE are single points on those structures. optB88-vdW is close kin to rev-vdW-DF2, so their agreement shows little, and RPBE has no dispersion, so it binds large fragments too weakly. A star marks what is adsorbed. Each fragment is alone in its cell on a clean face, where a film that grows is crowded and rough. Energies are electronic, with no zero-point energy unless they say so. The slab is Al64Cu24, with its lowest 48 atoms held, in a cell of 1.46 nm² by 25 Å, with a dipole correction. Its k-mesh is 3×3 for structures and 3×3 for energies, which are extrapolated from a Gaussian smearing of 0.2 eV. Each energy had a search for lower electronic states. rev-vdW-DF2's also tested for a magnet, and the other methods have spin only where it found one. Wavenumbers are with the slab held still, so by the reduced mass the stretch of a bond to one of its atoms is too low, by up to about half where that atom is much the lighter. Reactants and products are each at their lowest found, and apart, from runs that aren't among those timed here. Free molecules and solids were relaxed in rev-vdW-DF2 too, in cells and meshes of their own, and each method has one cutoff for them and the slab. Atoms count as bonded within 1.22 times the sum of their covalent radii plus 0.1 Å, and hollows of different stacking aren't told apart.", "search": "The learned potential PET-MAD began 18 scans and 40 guesses with the bonds half made, and refined the lowest, which it also tried at 24 other places. Another learned potential climbed from 32 copies of the lowest tops. DFT tried 4 of the lowest paths, and a lower one may exist. Moves between sites and conformers are taken to be faster than the step. One calculator jumped between all these structures, which is the likely cause of any warning on its trajectory's energy.", "known_errors": ["Against 15 barriers of small molecules on Ru, Rh, Ir and NiAl, derived from measurements (three are those of functionals that match molecular beams, one of them RPBE), the mean absolute error was 0.41 eV (46% of the mean size) in rev-vdW-DF2, 0.50 (55%) in r²SCAN+rVV10, 0.35 (39%) in optB88-vdW and 0.16 (18%) in RPBE. On average rev-vdW-DF2 put the 7 from the gas 0.56 eV (77%) too low, the 5 splittings on the surface 0.29 eV (31%) too low and the 3 recombinations 0.28 eV (22%) too high. In rev-vdW-DF2, 29 differences between them of over 0.2 eV (0.87 on average) were 58% off, and 86% had the right sign. So rev-vdW-DF2 missed our pass mark (0.2 eV and 25%, with differences under 50% off and 85% right in sign). RPBE met it. Trends between faces are barely tested. No measured case had a halogen, a precursor or a large ligand, or was on Mo or a silicide.", "In all 26 whole reactions that were checked against tabulated enthalpies (of metal halides, carbonyls and RuO₄), all four methods put the way from the gaseous precursor to the film too far uphill, by a mean 1.6 to 1.9 eV a molecule (47% to 57% of the mean size). Their spread doesn't show this error, and how it's shared among the steps is unknown.", "A random 162 steps were searched again on PET-MAD alone, about three times as hard and from another seed. In rev-vdW-DF2 its top was over 0.1 eV lower (about 14% of a typical barrier) in 24, and that much higher in 11. Only 10 of the lower ones were converged saddles that lead to the products, and those were at most 0.5 eV lower.", "As a test of the program alone, VASP made r²SCAN+rVV10 single points on the same structures for 1099 steps of smaller fragments without spin. Its barriers differed from our DFT code's by a mean 0.004 eV (0.6% of their mean size), and by at most 0.03."], "outcome": "The top is a saddle that was converged on DFT's forces, with a negative curvature along its mode. DFT relaxations from its two sides gave the structures before and after it. Those could stop at 0.05 eV/Å, so either may be a shelf and no true minimum. The saddle's mode hardly changes the reacting Al–H distance, so it's mainly another motion, such as a turn, a slide or an approach to the slab.", "top_above_the_reactants_eV": {"rev-vdW-DF2": 0.44, "r²SCAN+rVV10": 0.46, "optB88-vdW": 0.48, "RPBE": 0.45, "range": "0.04 eV, 9% of their mean size (0.04 eV without RPBE)"}, "top_above_the_free_molecule_eV": {"rev-vdW-DF2": -1.53, "r²SCAN+rVV10": -1.77, "optB88-vdW": -1.44, "RPBE": -1.13, "range": "0.64 eV, 44% of their mean size (0.33 eV without RPBE)", "signs": "agree"}, "reaction_energy_eV": {"rev-vdW-DF2": 0.17, "r²SCAN+rVV10": 0.26, "optB88-vdW": 0.15, "RPBE": 0.13, "range": "0.13 eV, 73% of their mean size (0.11 eV without RPBE)", "signs": "agree"}, "rates": {"about": "By transition-state theory, at kT/h over the highest in free energy of the top and the two sides, with no tunnelling, diffusion or count of equivalent paths. Where two fragments meet, a constant is per site, and is to be multiplied by both coverages. The adsorbate's atoms vibrate harmonically on a rigid slab, with imaginary modes and those under 50 cm⁻¹ raised to that, which understates the entropy of what is loosely bound.", "°C": [200, 300, 400], "forward": {"rev-vdW-DF2_zero_point_change_to_the_top_eV": -0.07, "rev-vdW-DF2_prefactor_over_the_top_at_300_°C_per_s": "1.4e+13", "log10_rate_constant_per_s": {"rev-vdW-DF2": [9.2, 9.9, 10.5], "r²SCAN+rVV10": [8.9, 9.7, 10.3], "optB88-vdW": [8.8, 9.6, 10.2], "RPBE": [9.1, 9.8, 10.4], "range": [0.4, 0.3, 0.3], "range_without_RPBE": [0.4, 0.3, 0.3]}}, "backward": {"rev-vdW-DF2_zero_point_change_to_the_top_eV": -0.04, "rev-vdW-DF2_prefactor_over_the_top_at_300_°C_per_s": "6.0e+12", "log10_rate_constant_per_s": {"rev-vdW-DF2": [10.4, 10.8, 11.1], "r²SCAN+rVV10": [11.1, 11.4, 11.6], "optB88-vdW": [9.7, 10.3, 10.7], "RPBE": [9.9, 10.4, 10.8], "range": [1.4, 1.1, 0.9], "range_without_RPBE": [1.4, 1.1, 0.9]}}, "from_the_gas": {"about": "Of an ideal gas that is trapped at every collision, and then either leaves or takes this step, on 15 sites a nm².", "collisions_per_site_and_s_at_10_Pa": [15000.0, 13000.0, 12000.0], "log10_chance_per_collision": {"rev-vdW-DF2": [0.0, 0.0, 0.0], "r²SCAN+rVV10": [0.0, 0.0, 0.0], "optB88-vdW": [0.0, 0.0, 0.0], "RPBE": [0.0, 0.0, 0.0], "range": [0.0, 0.0, 0.0], "range_without_RPBE": [0.0, 0.0, 0.0]}}}, "in_rev-vdW-DF2": {"apart": {"AlH3*": "Al to 4 Al and 1 Cu; H to 1 Al (×3)", "AlH2*": "Al to 4 Al and 1 Cu; H to 1 Al (×2)", "H*": "H to 1 Al"}, "along_the_path": {"before": {"eV_against_the_top_on_the_structures_mesh": -0.45, "parting_Al1–H4_Å": 1.83, "bonded": "Al to 4 Al and 1 Cu; H to 1 Al (×3)"}, "top": {"eV_against_the_top_on_the_structures_mesh": 0.0, "parting_Al1–H4_Å": 2.83, "bonded": "Al to 4 Al and 1 Cu; H to 1 Al (×2); H to 2 Al"}, "after": {"eV_against_the_top_on_the_structures_mesh": -0.28, "parting_Al1–H4_Å": 3.32, "bonded": "Al to 4 Al and 1 Cu; H to 1 Al (×2); H to 2 Al"}}, "at_the_top": {"bonds_to_the_slab_Å": {"Al1–Cu(s)": [2.57], "Al1–Al(s)": [2.7, 2.76, 2.77, 2.79], "H2–Al(s)": [1.76], "H3–Al(s)": [1.76], "H4–Al(s)": [1.79, 1.96]}, "own_bonds_Å": {"Al1–H2": 1.8, "Al1–H3": 1.76}, "bader_charge_e": -1.48, "bader_charges_e": {"Al1": 1.0, "H2": -0.81, "H3": -0.83, "H4": -0.84}, "work_function_eV": {"clean": 4.06, "with_it": 4.13}, "d_band_centre_of_the_bonded_atoms_when_clean_eV": -3.8, "largest_move_of_a_slab_atom_Å": 0.35, "wavenumbers_cm-1": "248i 188 198 209 536 594 673 1032 1129 1133 1171 1211", "structure_Å": "Al1 0.00 0.00 1.59; H2 -1.02 -1.46 1.83; H3 -1.50 0.92 1.74; H4 0.81 -2.65 1.07; Cu(s) -0.05 -0.17 -0.97; Al(s) 1.03 2.01 0.11; Al(s) 2.00 -1.33 0.24; Al(s) -2.18 0.87 0.11; Al(s) -1.18 -2.10 0.20; Al(s) 0.86 -4.01 -0.10"}}, "notes": ["No barrier was sought between the gas and its adsorbed state."], "run_times": ["a search for a fragment's poses with the learned potential PET-MAD (92 atoms): 147 s on 16 vCPUs (AMD EPYC).", "a search for a step's saddles with the learned potential PET-MAD (92 atoms): 543 s on 16 vCPUs (AMD EPYC).", "rev-vdW-DF2 search for a saddle and its ends in our DFT code, with the learned potential PET-MAD choosing the steps, 2 runs (92 atoms): 438 to 1,352 s each on 16 vCPUs (AMD EPYC).", "rev-vdW-DF2 relaxation of a slab in our DFT code (88 atoms): 45 s on 16 vCPUs (AMD EPYC).", "rev-vdW-DF2 single point on a slab in our DFT code, with a search for lower electronic states, 3 runs (88 to 92 atoms): 29 to 310 s each on 16 vCPUs (AMD EPYC).", "r²SCAN+rVV10 single point on a slab in our DFT code, with a search for lower electronic states, 2 runs (88 to 92 atoms): 112 to 161 s each on 16 vCPUs (AMD EPYC).", "optB88-vdW single point on a slab in our DFT code, with a search for lower electronic states, 2 runs (88 to 92 atoms): 32 to 56 s each on 16 vCPUs (AMD EPYC).", "RPBE single point on a slab in our DFT code, with a search for lower electronic states, 2 runs (88 to 92 atoms): 34 to 43 s each on 16 vCPUs (AMD EPYC).", "searches for saddles and their ends with a learned potential, and not DFT (92 atoms): 10 s on one shared H100.", "rev-vdW-DF2 force constants of an adsorbate by finite differences in our DFT code (92 atoms): 589 s on 16 vCPUs (AMD EPYC)."]}